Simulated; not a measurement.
{"formula": "TiCuSn", "space_group": "P6_3mc", "property": "surface energy and work function", "of": {"face": "(1 0 -1 0)", "termination": "CuSn, with 2 Ti at 1.26 Å beneath it as cut"}, "method": {"name": "r²SCAN on a slab", "program": "dft", "known_error": "In our r²SCAN tests on four faces of Fe and Ni, work functions were 0.25 to 1.0 eV too low, and Fe's mean surface energy matched measurement; other magnets' are untested."}, "notes": ["Those differ slightly, which adds to the error of any difference between the runs, and can by itself fail a check.", "The surface stress is rough: in our test on one face of a metal, it went from 0.8 to 1.9 N/m with the mesh and the thickness.", "The moments are sizes, for each element's outermost atoms, however deep those lie. Each is within a sphere whose radius is about 0.4 of its atom's shortest bond, so a change in that bond at the face changes the value by that alone.", "The slab is bare and stoichiometric. A learned potential (PET-OMat) chose its cut and starting positions, from which r²SCAN relaxed it. A reconstruction may have been missed, and no other thickness was tried.", "The values leave out spin–orbit coupling."], "caution": "Some of these results are doubtful; see the notes after them.", "values": {"surface_energy_J_per_m2": 1.43, "work_function_eV": 4.5, "tensile_surface_stress_averaged_over_directions_N_per_m": 3.0, "outer_atoms_move_out_from_slab_middle_A": {"Cu": 0.13, "Sn": 0.08}, "moment_within_spheres_of_topmost_atoms_μB": {"Ti": {"least": 0.36, "greatest": 0.66}}, "their_moment_within_spheres_in_the_crystal_μB": {"Ti": 0.41}}, "structure": {"cell": {"a": 4.367, "c": 6.098}, "sites": [["Ti", "2a", 0, 0, 0], ["Cu", "2b", "1/3", "2/3", 0.2008], ["Sn", "2b", "1/3", "2/3", 0.7568]], "relaxed_in": "r²SCAN", "starting_structure": "a calculated one from the Materials Project", "slab": {"atoms": 48, "thickness_A": 15.1, "surface_cell": {"a": 6.1, "b": 8.73, "gamma": 90.0}}}, "ground_state": {"method": "r²SCAN", "program": "dft", "energy_above_hull_meV_per_atom": 8, "magnetic_order": "antiferromagnetic", "kind_of_order_is_decided_in_this_method": false}, "notes_on_the_results": {"notes": ["Relaxing forms new Cu–Cu bonds of 2.70 Å, and doubles the face's cell.", "The final run lies 0.02 J/m² below the end of the relaxation, so it may be in another state of its spins or orbitals, in which the atoms weren't relaxed.", "The slab was started in the crystal's magnetic order, and no other was tried, but the spins of some Ti atoms near a face turned over.", "The final run leaves forces of up to 0.19 eV/Å, so the moves are rough.", "The cut breaks 15.0 Cu–Sn (2.54 Å), 15.0 Ti–Cu (2.80 to 3.11 Å) and 15.0 Ti–Sn (2.93 to 2.97 Å) bonds per nm², for the two new faces together.", "The remaining notes are on the crystal's structure and ground state.", "The magnetic order is undecided, since the lowest states are too close to rank with confidence. Only some starts reach its moments, and DFT often gives such a metal moments that the real one lacks, so this one's may not be real."]}, "run_times": {"this_property": ["The learned potential PET-OMat, first guess at the structure, which DFT may not use (12 atoms): 14 s on 4 vCPUs (AMD EPYC).", "The learned potential PET-OMat, screening and relaxations of candidate slabs, 3 runs (at most 96 atoms): from 47 s (1 face) to 3.2 min (13 faces) on 16 vCPUs, summing to 5.5 min.", "r²SCAN relaxation in a fixed cell, 3 runs (spin-polarised, cell with vacuum): from 2.2 min (24 atoms, 45 k-points, 4 steps) to 4.2 min (36 atoms, 36 k-points, 5 steps) on 16 vCPUs (AMD EPYC), summing to 8.9 min.", "r²SCAN single point, 4 runs (spin-polarised): from 73 s (12 atoms, 1,144 k-points) to 5.6 min (36 atoms, 78 k-points, cell with vacuum) on 16 vCPUs (AMD EPYC), summing to 11 min.", "r²SCAN relaxation in a fixed cell, 2 runs (spin-polarised, cell with vacuum): 2.0 h (48 atoms, 30 k-points, 6 steps) and 7.2 h (72 atoms, 18 k-points, 5 steps) on 16 vCPUs (AMD EPYC).", "r²SCAN single point, 4 runs (spin-polarised): from 96 s (24 atoms, 567 k-points) to 9.1 min (72 atoms, 39 k-points, cell with vacuum) on 16 vCPUs (AMD EPYC), summing to 18 min.", "r²SCAN single point (24 atoms, 104 k-points, spin-polarised, cell with vacuum): 7.2 min on 16 vCPUs (AMD EPYC).", "Together these used 160 vCPU-hours.", "These runs were for 5 cuts of its faces together."]}}